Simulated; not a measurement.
{"formula": "Ag2Nb4O11", "space_group": "R3c", "property": "electric field gradients and quadrupole couplings", "method": {"name": "r²SCAN", "program": "dft", "known_error": "In our tests on 74 crystals, 83 quadrupole couplings of various elements lay typically 10% from the measured ones, and within 25% four times in five, though small ones can be far off."}, "notes": ["The gradients are for atoms at rest. Vzz is the tensor's principal value of largest size. A coupling is the size of eQVzz/h, for the isotope's tabulated quadrupole moment Q (Stone, IAEA, INDC(NDS)-0833, 2021). A site's number counts its element's sites in the structure's order.", "The remaining notes are on the crystal's structure and ground state.", "A measured crystal that otherwise matches it is reported with a distortion to a lower symmetry, which the calculated one lacks.", "r²SCAN puts Cu's and Ag's filled d levels too high, so such a compound's gap is typically 0.8 to 1.5 eV too narrow, and can close."], "caution": "Some of these results are doubtful; see the notes after them.", "values": {"sites": {"Ag1": {"Vzz_1e21_V_per_m2": 2.11, "asymmetry": 0.0}, "Ag2": {"Vzz_1e21_V_per_m2": 2.34, "asymmetry": 0.0}, "Nb1": {"Vzz_1e21_V_per_m2": 3.02, "asymmetry": 0.0, "Vzz_axis": "along c", "isotope": "93Nb", "quadrupole_coupling_size_MHz": 23.4, "highest_NQR_line_MHz": 3.89}, "Nb2": {"Vzz_1e21_V_per_m2": 11.5, "asymmetry": 0.53, "Vzz_axis": "at 89° to its shortest bond (to O)", "isotope": "93Nb", "quadrupole_coupling_size_MHz": 89.2, "highest_NQR_line_MHz": 14.5}, "O1": {"Vzz_1e21_V_per_m2": -1.77, "asymmetry": 0.0, "isotope": "17O", "quadrupole_coupling_size_MHz": 1.1, "highest_NQR_line_MHz": 0.329}, "O2": {"Vzz_1e21_V_per_m2": -1.42, "asymmetry": 0.0, "isotope": "17O", "quadrupole_coupling_size_MHz": 0.881, "highest_NQR_line_MHz": 0.264}, "O3": {"Vzz_1e21_V_per_m2": -1.62, "asymmetry": 0.98, "isotope": "17O", "quadrupole_coupling_size_MHz": 1.0, "highest_NQR_line_MHz": 0.266}, "O4": {"Vzz_1e21_V_per_m2": 1.52, "asymmetry": 0.75, "isotope": "17O", "quadrupole_coupling_size_MHz": 0.941, "highest_NQR_line_MHz": 0.259}, "O5": {"Vzz_1e21_V_per_m2": 2.61, "asymmetry": 0.49, "isotope": "17O", "quadrupole_coupling_size_MHz": 1.62, "highest_NQR_line_MHz": 0.465}}}, "structure": {"cell": {"a": 6.208, "c": 37.245}, "sites": [["Ag", "6a", 0, 0, 0], ["Ag", "6a", 0, 0, 0.1585], ["Nb", "6a", 0, 0, 0.3272], ["Nb", "18b", 0.0038, 0.3663, 0.0795], ["O", "6a", 0, 0, 0.2405], ["O", "6a", 0, 0, 0.4263], ["O", "18b", 0.0356, 0.2772, 0.3634], ["O", "18b", 0.0833, 0.3878, 0.4685], ["O", "18b", 0.0856, 0.4176, 0.2484]], "relaxed_in": "r²SCAN", "starting_structure": "a calculated one from the Materials Project"}, "ground_state": {"method": "r²SCAN", "program": "dft", "energy_above_hull_meV_per_atom": 5, "magnetic_order": "none"}, "notes_on_the_results": {"notes": ["By Löwdin's projections, Nb1's d orbitals hold 3.01 electrons, and dxy + dx²−y² − (dxz + dyz)/2 − dz² is +0.07, with z along the axis of Vzz; Nb2's d orbitals hold 3.00 electrons, and dxy + dx²−y² − (dxz + dyz)/2 − dz² is +0.06, with z along the axis of Vzz. These counts move charge from anions to cations, so they compare only between sites with like neighbours, and to about 0.03 electron. A positive imbalance makes Vzz more positive, but uneven p orbitals, which aren't counted, often outweigh it.", "Where the asymmetry is near 1, Vzz's sign and axis say little."]}, "run_times": {"this_property": ["r²SCAN single point with electric field gradients (34 atoms, 100 k-points): 14 s on 16 vCPUs (AMD EPYC).", "r²SCAN single point (34 atoms, 100 k-points): 18 s on 16 vCPUs (AMD EPYC).", "Together these used 8.5 vCPU-minutes."]}}